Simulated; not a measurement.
{"material": "amorphous Ta₀.₈Si₀.₂O₁.₄₆N₀.₆₃ on Si", "family": "amorphous insulators on silicon, germanium and other cubic channels", "design": {"channel": "Si", "host": "Ta", "guest": "Si", "share": 0.2, "nitrogen": 0.3}, "what": "one periodic stack of amorphous Ta₀.₈Si₀.₂O₁.₄₆N₀.₆₃ and Si(001), with two interfaces", "formula": "Ta28N26O61Si95", "method": "A stack is periodic, with two abrupt interfaces on Si(001), and has no native oxide, interlayer, hydrogen or fixed charge. The insulator has just enough extra anions to take the electrons of the faces' cut bonds. The insulator was melted and quenched between the faces by the learned potential PET-MAD, with every mass set to 25 u, under restraints that keep the channel whole, its back bonds free of anions, the anions apart and the film unpolarised. Then r²SCAN relaxed it for up to about eight steps at one k-point, with the channel's inner planes held, and lined up the two sides by the potentials at their atoms. The insulator's edges are medians over 6 cells of the glass alone, which PET-MAD quenched and r²SCAN relaxed. They are from PBE0 with 1/ε∞ of exact exchange, in one snapshot of PET-MAD's zero-point and 300 K vibrations. The channel's edges are HSE06's at r²SCAN's lattice, with the valence edge raised as spin–orbit coupling raises r²SCAN's. The code is our DFT code, but for the channel's lattice and spin–orbit shift and the glass's ε∞, which are VASP's.", "check_against_measurements": {"summary": "This method failed its check, against internal photoemission from one group on 12 channels and photoemission from seven groups on silicon. Between channels, a change in the insulator's conduction edge over the channel's valence edge was 0.68 eV off (root mean square), where 0.5 was allowed and predicting no change gives 0.70. A change of insulator was 0.69 eV off for electrons, against 0.64, and 0.87 for holes, against 0.92. Without silica, both were about twice as far off as predicting no change. Against internal photoemission, the conduction edges of insulators other than silica lay 0.5 eV too low on silicon, on average, and 0.5 eV too high on germanium. Barriers for holes were 0.7 eV too high on average, and Al₂O₃'s and HfO₂'s on silicon 0.9 to 2.3 eV too high. Nine of the alloy channels weren't compared, SiGe among them. The channel's gap, which the barrier for electrons subtracts, is unchecked, as are the density, the permittivity and the bonds.", "properties": {}}, "caveats": ["The potential feels no long-range field, and it sets where the ions near the interface end up, and so the interface's dipole. Melting eight pairs again in r²SCAN moved their mean barriers by up to 0.7 eV, and the standard errors leave that out.", "A stack has a gap if r²SCAN gives it over 0.3 eV at its one k-point. The others are averaged in, and the mean is unsound if they are the majority.", "By our own rule, a cell is partly crystallised if its cations' strongest Bragg peak is over half a perfect crystal's. Glassy ones have 0.15 to 0.4 of it, and some lie between.", "The hybrid's gaps of these glasses can miss those of real films by about 2 eV either way. Silica's is 9.9 eV against a measured 8.9 (Afanas'ev and Stesmans, 2000)."], "against_photoemission": "This very pair wasn't compared. In the check's Ta₂O₅ on Si, the barrier for holes is 0.53 eV above one group's measured value. Nitrogen moves the valence edge, and this design may miss by another amount.", "this_stack": {"electron_barrier_ev": 0.472, "hole_barrier_ev": 2.538, "r2scan_gap_at_one_k_point_ev": 0.882}, "mean_of_all_stacks": {"electron_barrier_ev": 0.299, "hole_barrier_ev": 2.713, "percent_with_a_gap": 70.0}, "partly_crystallised": false, "strongest_bragg_peak_of_the_cations": 0.164, "mean_atom_of_the_channel_faces": {"bonds_to_insulator_anions": 2.0, "bonds_to_insulator_cations": 0.062, "bonds_along_the_face": 0.0, "share_with_under_four_bonds": 0.0}, "largest_force_left_ev_angstrom": 0.095, "quench_ps": 13.8, "structure_from_learned_potential": {"lattice_angstrom": [[10.88, 0.0, 0.0], [0.0, 10.88, 0.0], [0.0, 0.0, 29.357]], "sites_fractional": [["Si", 0.9748, 0.9643, 0.46], ["Si", 0.2618, 0.278, 0.4583], ["Si", 0.9775, 0.4686, 0.4706], ["Si", 0.2569, 0.777, 0.4546], ["Si", 0.4716, 0.9831, 0.462], ["Si", 0.7651, 0.2603, 0.469], ["Si", 0.4717, 0.4803, 0.4615], ["Si", 0.7532, 0.7737, 0.4607], ["Si", 0.1155, 0.381, 0.4153], ["Si", 0.3687, 0.1273, 0.4168], ["Si", 0.1153, 0.8755, 0.4091], ["Si", 0.367, 0.6225, 0.4159], ["Si", 0.6243, 0.3708, 0.4207], ["Si", 0.8733, 0.124, 0.4205], ["Si", 0.6193, 0.8835, 0.4148], ["Si", 0.8699, 0.6188, 0.4232], ["Si", 0.9973, 0.2463, 0.3714], ["Si", 0.2482, 0.003, 0.3688], ["Si", 0.9917, 0.7383, 0.3705], ["Si", 0.2445, 0.5003, 0.3694], ["Si", 0.5009, 0.2488, 0.3717], ["Si", 0.7502, 0.0043, 0.3707], ["Si", 0.498, 0.7487, 0.3708], ["Si", 0.7481, 0.4977, 0.3732], ["Si", 0.125, 0.125, 0.3243], ["Si", 0.375, 0.375, 0.3243], ["Si", 0.125, 0.625, 0.3243], ["Si", 0.375, 0.875, 0.3243], ["Si", 0.625, 0.125, 0.3243], ["Si", 0.875, 0.375, 0.3243], ["Si", 0.625, 0.625, 0.3243], ["Si", 0.875, 0.875, 0.3243], ["Si", 0.0, 0.0, 0.2779], ["Si", 0.25, 0.25, 0.2779], ["Si", 0.0, 0.5, 0.2779], ["Si", 0.25, 0.75, 0.2779], ["Si", 0.5, 0.0, 0.2779], ["Si", 0.75, 0.25, 0.2779], ["Si", 0.5, 0.5, 0.2779], ["Si", 0.75, 0.75, 0.2779], ["Si", 0.125, 0.375, 0.2316], ["Si", 0.375, 0.125, 0.2316], ["Si", 0.125, 0.875, 0.2316], ["Si", 0.375, 0.625, 0.2316], ["Si", 0.625, 0.375, 0.2316], ["Si", 0.875, 0.125, 0.2316], ["Si", 0.625, 0.875, 0.2316], ["Si", 0.875, 0.625, 0.2316], ["Si", 0.0, 0.25, 0.1853], ["Si", 0.25, 0.0, 0.1853], ["Si", 0.0, 0.75, 0.1853], ["Si", 0.25, 0.5, 0.1853], ["Si", 0.5, 0.25, 0.1853], ["Si", 0.75, 0.0, 0.1853], ["Si", 0.5, 0.75, 0.1853], ["Si", 0.75, 0.5, 0.1853], ["Si", 0.125, 0.125, 0.139], ["Si", 0.375, 0.375, 0.139], ["Si", 0.125, 0.625, 0.139], ["Si", 0.375, 0.875, 0.139], ["Si", 0.625, 0.125, 0.139], ["Si", 0.875, 0.375, 0.139], ["Si", 0.625, 0.625, 0.139], ["Si", 0.875, 0.875, 0.139], ["Si", 0.0032, 0.9949, 0.0936], ["Si", 0.251, 0.2566, 0.0931], ["Si", 0.9989, 0.5058, 0.0904], ["Si", 0.2552, 0.7488, 0.0903], ["Si", 0.4952, 0.0027, 0.091], ["Si", 0.7476, 0.253, 0.0964], ["Si", 0.5017, 0.5001, 0.089], ["Si", 0.7528, 0.7496, 0.0883], ["Si", 0.1313, 0.3829, 0.0453], ["Si", 0.3696, 0.1346, 0.0451], ["Si", 0.1381, 0.8858, 0.045], ["Si", 0.3781, 0.6275, 0.0391], ["Si", 0.6396, 0.3753, 0.046], ["Si", 0.8779, 0.1312, 0.0548], ["Si", 0.6297, 0.8879, 0.0437], ["Si", 0.8832, 0.6294, 0.0375], ["Si", 0.0055, 0.2438, 0.007], ["Si", 0.2192, 0.0433, 0.9952], ["Si", 0.0275, 0.767, 0.9937], ["Si", 0.2165, 0.5326, 0.9929], ["Si", 0.5188, 0.24, 0.0019], ["Si", 0.7392, 0.0471, 0.0023], ["Si", 0.5162, 0.7568, 0.9959], ["Si", 0.809, 0.444, 0.9972], ["Ta", 0.6832, 0.122, 0.9138], ["Ta", 0.2261, 0.4616, 0.7892], ["O", 0.8712, 0.041, 0.7659], ["O", 0.9088, 0.8256, 0.7326], ["Si", 0.9779, 0.0337, 0.9427], ["Ta", 0.0771, 0.1672, 0.6534], ["O", 0.4042, 0.1179, 0.7907], ["N", 0.0142, 0.5322, 0.6182], ["O", 0.2421, 0.7188, 0.8739], ["Ta", 0.0619, 0.8816, 0.6426], ["O", 0.6942, 0.291, 0.9001], ["Ta", 0.4018, 0.9349, 0.9018], ["O", 0.7418, 0.7787, 0.8037], ["O", 0.6863, 0.5564, 0.8747], ["N", 0.191, 0.011, 0.6372], ["O", 0.6669, 0.7364, 0.5036], ["O", 0.1035, 0.0726, 0.8026], ["N", 0.2283, 0.4788, 0.9368], ["Ta", 0.5445, 0.6312, 0.7103], ["O", 0.1788, 0.2385, 0.5026], ["Si", 0.8791, 0.9693, 0.7182], ["O", 0.3079, 0.8503, 0.7851], ["O", 0.1967, 0.4496, 0.7201], ["O", 0.7347, 0.9602, 0.6967], ["O", 0.5914, 0.9583, 0.7765], ["N", 0.2782, 0.3846, 0.5756], ["O", 0.4352, 0.0478, 0.601], ["O", 0.4496, 0.8123, 0.5601], ["O", 0.9924, 0.0866, 0.8909], ["Ta", 0.1428, 0.5974, 0.8972], ["O", 0.2586, 0.9571, 0.5476], ["N", 0.9943, 0.8699, 0.9472], ["N", 0.4728, 0.2156, 0.6865], ["O", 0.7566, 0.0304, 0.8536], ["N", 0.3898, 0.2928, 0.8618], ["Si", 0.7341, 0.2879, 0.7928], ["N", 0.912, 0.3402, 0.98], ["N", 0.3734, 0.3686, 0.7643], ["O", 0.0859, 0.3441, 0.7878], ["N", 0.4951, 0.7908, 0.8575], ["Ta", 0.9421, 0.0495, 0.8283], ["O", 0.7263, 0.8037, 0.8934], ["O", 0.684, 0.7194, 0.591], ["Ta", 0.3636, 0.7001, 0.8146], ["O", 0.6101, 0.7536, 0.6726], ["O", 0.8211, 0.3906, 0.7668], ["Ta", 0.5562, 0.679, 0.5514], ["O", 0.7073, 0.6108, 0.7358], ["O", 0.4779, 0.9778, 0.6912], ["O", 0.8639, 0.8694, 0.4747], ["O", 0.8712, 0.3624, 0.4826], ["O", 0.6282, 0.682, 0.9694], ["Ta", 0.8432, 0.6849, 0.7615], ["Si", 0.4026, 0.9576, 0.5578], ["N", 0.5438, 0.0273, 0.8881], ["O", 0.6297, 0.366, 0.8213], ["Si", 0.7502, 0.4335, 0.8986], ["N", 0.6924, 0.9947, 0.5933], ["N", 0.6209, 0.1347, 0.9774], ["O", 0.3705, 0.8702, 0.467], ["N", 0.4955, 0.0288, 0.5178], ["Ta", 0.7169, 0.8532, 0.6336], ["O", 0.3714, 0.3729, 0.4742], ["O", 0.765, 0.4255, 0.6533], ["Ta", 0.3613, 0.3641, 0.698], ["O", 0.7071, 0.1909, 0.5143], ["N", 0.0604, 0.8089, 0.5774], ["Ta", 0.2258, 0.6315, 0.7027], ["O", 0.47, 0.5549, 0.9114], ["N", 0.9751, 0.0255, 0.6776], ["O", 0.7429, 0.4853, 0.9497], ["O", 0.7127, 0.1888, 0.6839], ["O", 0.5931, 0.2647, 0.5991], ["N", 0.0779, 0.1156, 0.9779], ["Ta", 0.2658, 0.0159, 0.7902], ["Ta", 0.0813, 0.6247, 0.5705], ["O", 0.4543, 0.8034, 0.9468], ["Ta", 0.603, 0.0791, 0.7208], ["Si", 0.3346, 0.5126, 0.5992], ["Ta", 0.5883, 0.6763, 0.9056], ["O", 0.9992, 0.3085, 0.6845], ["N", 0.9587, 0.8771, 0.8413], ["Ta", 0.9299, 0.4605, 0.6692], ["O", 0.9728, 0.6464, 0.9], ["N", 0.128, 0.7562, 0.6773], ["Ta", 0.384, 0.401, 0.9131], ["O", 0.9262, 0.5847, 0.8034], ["N", 0.2244, 0.6335, 0.7697], ["O", 0.8846, 0.4201, 0.8757], ["N", 0.6298, 0.1928, 0.7701], ["O", 0.8571, 0.2347, 0.8216], ["N", 0.4454, 0.3179, 0.9612], ["N", 0.8189, 0.0415, 0.9497], ["Ta", 0.1286, 0.3345, 0.5539], ["O", 0.2504, 0.6275, 0.5805], ["O", 0.4748, 0.5628, 0.5925], ["Ta", 0.9452, 0.4105, 0.815], ["Ta", 0.4753, 0.2753, 0.8073], ["O", 0.5173, 0.5526, 0.5065], ["Ta", 0.609, 0.1153, 0.5623], ["Ta", 0.6393, 0.9015, 0.8321], ["O", 0.382, 0.6948, 0.6946], ["Ta", 0.9026, 0.8021, 0.8935], ["O", 0.2949, 0.9827, 0.8566], ["O", 0.1131, 0.4939, 0.8471], ["O", 0.4882, 0.6612, 0.7718], ["O", 0.0532, 0.9824, 0.507], ["O", 0.2462, 0.2359, 0.6683], ["O", 0.8788, 0.8234, 0.6391], ["Si", 0.1353, 0.8826, 0.5348], ["O", 0.1248, 0.6551, 0.9725], ["O", 0.9393, 0.5805, 0.7133], ["N", 0.5203, 0.4597, 0.6874], ["O", 0.2608, 0.0433, 0.7253], ["Ta", 0.6209, 0.3171, 0.6593], ["N", 0.052, 0.497, 0.5218], ["O", 0.2993, 0.9986, 0.9505], ["N", 0.0464, 0.2229, 0.5947], ["Ta", 0.3415, 0.071, 0.668], ["O", 0.2997, 0.5017, 0.6537], ["O", 0.1754, 0.7622, 0.5025], ["O", 0.3449, 0.5314, 0.8339]]}, "structure_after_r2scan": {"lattice_angstrom": [[10.88, 0.0, 0.0], [0.0, 10.88, 0.0], [0.0, 0.0, 29.357]], "sites_fractional": [["Si", 0.9766, 0.9587, 0.4617], ["Si", 0.2638, 0.2748, 0.4587], ["Si", 0.9794, 0.4646, 0.4712], ["Si", 0.2595, 0.7723, 0.4557], ["Si", 0.4721, 0.9782, 0.4635], ["Si", 0.7699, 0.256, 0.4685], ["Si", 0.473, 0.4758, 0.4622], ["Si", 0.755, 0.77, 0.4618], ["Si", 0.1174, 0.378, 0.416], ["Si", 0.3704, 0.1238, 0.418], ["Si", 0.1176, 0.8722, 0.4104], ["Si", 0.3692, 0.619, 0.4167], ["Si", 0.6257, 0.3675, 0.4215], ["Si", 0.8772, 0.1195, 0.4211], ["Si", 0.621, 0.8805, 0.416], ["Si", 0.8713, 0.616, 0.424], ["Si", 0.9976, 0.2453, 0.3714], ["Si", 0.248, 0.0017, 0.3693], ["Si", 0.9919, 0.738, 0.3707], ["Si", 0.2446, 0.4996, 0.3695], ["Si", 0.5006, 0.2474, 0.372], ["Si", 0.7502, 0.0027, 0.371], ["Si", 0.4976, 0.7481, 0.3711], ["Si", 0.7482, 0.4962, 0.3733], ["Si", 0.125, 0.125, 0.3243], ["Si", 0.375, 0.375, 0.3243], ["Si", 0.125, 0.625, 0.3243], ["Si", 0.375, 0.875, 0.3243], ["Si", 0.625, 0.125, 0.3243], ["Si", 0.875, 0.375, 0.3243], ["Si", 0.625, 0.625, 0.3243], ["Si", 0.875, 0.875, 0.3243], ["Si", 0.0, 0.0, 0.2779], ["Si", 0.25, 0.25, 0.2779], ["Si", 0.0, 0.5, 0.2779], ["Si", 0.25, 0.75, 0.2779], ["Si", 0.5, 0.0, 0.2779], ["Si", 0.75, 0.25, 0.2779], ["Si", 0.5, 0.5, 0.2779], ["Si", 0.75, 0.75, 0.2779], ["Si", 0.125, 0.375, 0.2316], ["Si", 0.375, 0.125, 0.2316], ["Si", 0.125, 0.875, 0.2316], ["Si", 0.375, 0.625, 0.2316], ["Si", 0.625, 0.375, 0.2316], ["Si", 0.875, 0.125, 0.2316], ["Si", 0.625, 0.875, 0.2316], ["Si", 0.875, 0.625, 0.2316], ["Si", 0.0, 0.25, 0.1853], ["Si", 0.25, 0.0, 0.1853], ["Si", 0.0, 0.75, 0.1853], ["Si", 0.25, 0.5, 0.1853], ["Si", 0.5, 0.25, 0.1853], ["Si", 0.75, 0.0, 0.1853], ["Si", 0.5, 0.75, 0.1853], ["Si", 0.75, 0.5, 0.1853], ["Si", 0.125, 0.125, 0.139], ["Si", 0.375, 0.375, 0.139], ["Si", 0.125, 0.625, 0.139], ["Si", 0.375, 0.875, 0.139], ["Si", 0.625, 0.125, 0.139], ["Si", 0.875, 0.375, 0.139], ["Si", 0.625, 0.625, 0.139], ["Si", 0.875, 0.875, 0.139], ["Si", 0.0037, 0.9937, 0.0943], ["Si", 0.2522, 0.2555, 0.0934], ["Si", 0.0, 0.5044, 0.0906], ["Si", 0.2557, 0.7476, 0.0911], ["Si", 0.4953, 0.0019, 0.0916], ["Si", 0.7471, 0.2528, 0.0964], ["Si", 0.5024, 0.4983, 0.0898], ["Si", 0.753, 0.7476, 0.0889], ["Si", 0.1308, 0.3786, 0.0459], ["Si", 0.3694, 0.1321, 0.0455], ["Si", 0.1381, 0.883, 0.0461], ["Si", 0.3777, 0.6243, 0.0403], ["Si", 0.6386, 0.3747, 0.0454], ["Si", 0.8782, 0.1291, 0.0556], ["Si", 0.6288, 0.885, 0.0447], ["Si", 0.8816, 0.6263, 0.0376], ["Si", 0.004, 0.2404, 0.0078], ["Si", 0.2197, 0.0373, 0.9966], ["Si", 0.0291, 0.761, 0.9957], ["Si", 0.2178, 0.5281, 0.995], ["Si", 0.5199, 0.2356, 0.003], ["Si", 0.74, 0.041, 0.0045], ["Si", 0.516, 0.7513, 0.998], ["Si", 0.8081, 0.4422, 0.998], ["Ta", 0.6864, 0.1154, 0.916], ["Ta", 0.2336, 0.4488, 0.7914], ["O", 0.8744, 0.0304, 0.7675], ["O", 0.913, 0.816, 0.7341], ["Si", 0.9786, 0.0263, 0.9445], ["Ta", 0.0821, 0.1594, 0.6545], ["O", 0.4089, 0.1051, 0.7932], ["N", 0.0246, 0.5228, 0.62], ["O", 0.2464, 0.7104, 0.8745], ["Ta", 0.067, 0.8729, 0.6447], ["O", 0.6953, 0.2853, 0.9027], ["Ta", 0.4037, 0.9251, 0.904], ["O", 0.7476, 0.7667, 0.8053], ["O", 0.6898, 0.5484, 0.8741], ["N", 0.1939, 0.0044, 0.6393], ["O", 0.6701, 0.7321, 0.5054], ["O", 0.1077, 0.0628, 0.8049], ["N", 0.2317, 0.4736, 0.9393], ["Ta", 0.5502, 0.6207, 0.7113], ["O", 0.1802, 0.2329, 0.5031], ["Si", 0.8833, 0.9599, 0.7193], ["O", 0.312, 0.8391, 0.7861], ["O", 0.2036, 0.4368, 0.7222], ["O", 0.7391, 0.9508, 0.6977], ["O", 0.5988, 0.9483, 0.7792], ["N", 0.2772, 0.3782, 0.5762], ["O", 0.4365, 0.0329, 0.605], ["O", 0.4571, 0.8045, 0.5633], ["O", 0.9923, 0.0793, 0.8925], ["Ta", 0.1467, 0.5909, 0.8986], ["O", 0.2624, 0.946, 0.5501], ["N", 0.9962, 0.8626, 0.9487], ["N", 0.4788, 0.2053, 0.6879], ["O", 0.7594, 0.0211, 0.856], ["N", 0.3849, 0.2838, 0.8619], ["Si", 0.7372, 0.2769, 0.7947], ["N", 0.9088, 0.3368, 0.9815], ["N", 0.3795, 0.3569, 0.7657], ["O", 0.0903, 0.3358, 0.7903], ["N", 0.5005, 0.779, 0.8598], ["Ta", 0.9467, 0.0392, 0.8298], ["O", 0.7299, 0.7938, 0.8957], ["O", 0.6917, 0.7043, 0.5928], ["Ta", 0.37, 0.691, 0.8157], ["O", 0.6129, 0.7451, 0.674], ["O", 0.8212, 0.3838, 0.7699], ["Ta", 0.5614, 0.6702, 0.5528], ["O", 0.7126, 0.6011, 0.737], ["O", 0.4814, 0.9688, 0.6952], ["O", 0.8654, 0.865, 0.4773], ["O", 0.8737, 0.3585, 0.4847], ["O", 0.6292, 0.6776, 0.9722], ["Ta", 0.8489, 0.6744, 0.7625], ["Si", 0.4066, 0.9484, 0.5602], ["N", 0.5475, 0.0166, 0.8915], ["O", 0.6316, 0.3521, 0.8241], ["Si", 0.7524, 0.4269, 0.8995], ["N", 0.6958, 0.9822, 0.5943], ["N", 0.6236, 0.1302, 0.9793], ["O", 0.3723, 0.865, 0.4702], ["N", 0.4973, 0.0227, 0.5203], ["Ta", 0.7216, 0.8414, 0.634], ["O", 0.3711, 0.3705, 0.4764], ["O", 0.7709, 0.4148, 0.6533], ["Ta", 0.3667, 0.3537, 0.6992], ["O", 0.7152, 0.1823, 0.5145], ["N", 0.0655, 0.801, 0.5797], ["Ta", 0.2288, 0.6188, 0.7039], ["O", 0.4782, 0.5414, 0.9146], ["N", 0.9798, 0.0167, 0.6792], ["O", 0.7441, 0.4847, 0.9498], ["O", 0.7182, 0.181, 0.6862], ["O", 0.5969, 0.2508, 0.6001], ["N", 0.0784, 0.1092, 0.9795], ["Ta", 0.2694, 0.0047, 0.7916], ["Ta", 0.0864, 0.6177, 0.5717], ["O", 0.4528, 0.792, 0.9483], ["Ta", 0.6097, 0.0684, 0.7226], ["Si", 0.3383, 0.5036, 0.6001], ["Ta", 0.5937, 0.6649, 0.908], ["O", 0.0054, 0.299, 0.6872], ["N", 0.9632, 0.8682, 0.8436], ["Ta", 0.9362, 0.449, 0.6696], ["O", 0.9766, 0.6373, 0.9017], ["N", 0.1346, 0.7488, 0.6799], ["Ta", 0.3829, 0.3936, 0.9138], ["O", 0.9341, 0.5757, 0.8047], ["N", 0.2311, 0.6204, 0.7713], ["O", 0.8881, 0.4119, 0.8774], ["N", 0.6344, 0.1814, 0.7718], ["O", 0.8608, 0.2248, 0.8233], ["N", 0.4432, 0.3095, 0.9613], ["N", 0.8202, 0.0336, 0.9521], ["Ta", 0.129, 0.3279, 0.5539], ["O", 0.255, 0.6209, 0.5831], ["O", 0.479, 0.5523, 0.5942], ["Ta", 0.9485, 0.4016, 0.817], ["Ta", 0.4779, 0.2629, 0.8096], ["O", 0.5197, 0.546, 0.5078], ["Ta", 0.6186, 0.1065, 0.5616], ["Ta", 0.6461, 0.8896, 0.8345], ["O", 0.3854, 0.6802, 0.6969], ["Ta", 0.9064, 0.792, 0.8956], ["O", 0.2988, 0.9719, 0.8579], ["O", 0.1191, 0.4835, 0.8499], ["O", 0.4953, 0.6519, 0.7731], ["O", 0.0553, 0.9751, 0.5091], ["O", 0.2518, 0.2257, 0.6699], ["O", 0.8839, 0.8149, 0.6407], ["Si", 0.138, 0.8746, 0.5363], ["O", 0.128, 0.6508, 0.9743], ["O", 0.9455, 0.5672, 0.7144], ["N", 0.5276, 0.4471, 0.6894], ["O", 0.2654, 0.0343, 0.727], ["Ta", 0.6281, 0.3066, 0.6598], ["N", 0.0535, 0.491, 0.5234], ["O", 0.302, 0.9911, 0.9523], ["N", 0.0483, 0.2181, 0.5965], ["Ta", 0.3478, 0.0615, 0.6693], ["O", 0.3046, 0.4893, 0.655], ["O", 0.1774, 0.7545, 0.5039], ["O", 0.3518, 0.5231, 0.836]]}, "definitions": "The barrier for holes is the channel's valence edge less the insulator's, and that for electrons is the insulator's conduction edge less the channel's. By our own rule, the glass's valence edge passes over one filled level for every 20 anions, which in oxides usually puts it 0.2 to 0.7 eV under the highest, and with nitrogen can put it further. Its conduction edge passes over up to as many empty levels that are spread over fewer than ten atoms.", "run_times": ["r²SCAN and HSE06 on the channel's crystal in our DFT code (8 atoms): 26 s on 16 vCPUs (Intel Xeon).", "melt, quench and vibrations of the glass with PET-MAD, 6 runs (108 atoms): 2,252 to 3,412 s each on 4 vCPUs (AMD EPYC).", "r²SCAN relaxation of the glass in our DFT code, 6 runs (108 atoms): 176 to 829 s each on 16 vCPUs (AMD EPYC, Intel Xeon).", "levels of the glass in our DFT code, once with HSE06 and twice with dielectric-dependent PBE0, 6 runs (108 atoms): 204 to 554 s each on 16 vCPUs (AMD EPYC, Intel Xeon).", "melt and quench of the insulator on the channel with PET-MAD, 10 runs (210 atoms): 509 to 2,098 s each on 16 vCPUs (AMD EPYC, Intel Xeon).", "r²SCAN relaxation of the stack in our DFT code, 10 runs (210 atoms): 79 to 301 s each on 16 vCPUs (AMD EPYC, Intel Xeon)."]}